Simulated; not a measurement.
{"formula": "(NH4)3Zr2(SO4)F9·2H2O", "space_group": "C2/m", "property": "orbital make-up of the electronic states", "method": {"name": "r²SCAN+rVV10, with Löwdin's projections of the states", "program": "our DFT code", "known_error": "In our tests on 61 crystals, our DFT code and VASP agreed within 0.05 eV on a centre and 1 point on a share nine times in ten, but another choice of orbitals often changes a share by 10 to 60% of itself, and typically moves a centre by 0.1 eV, or by 0.3 for an early metal's d and 0.7 for a metal's p."}, "notes": ["Our DFT code projects the states on free atoms' orbitals, made orthogonal by Löwdin's method, and our own script averages over energy, so counts and shares are approximate.", "A shell's centre is the mean energy of the middle 80% of its filled states, over all its element's atoms, and its marks are the means around their 10% and 90% points. Its count includes its share of the bonds, so a formally empty shell has one too.", "What a shell has below the lowest energy that is counted, as in the 2s bands of N, O and F, is left out, so its count can be short.", "Energies are from the valence-band top, and states are counted down to −12 eV. A shell may have gaps between its marks, so its centre is a mean and needn't be a level. Weight in a distant band can pull a mark far out, and the centre too.", "The shares of the highest filled and the lowest empty state are means over any states that are degenerate with them. Those within 0.3 eV can differ, since a flatter band nearby can outweigh that state.", "The rest of the states lies in shells that aren't named, such as most elements' outer s, or in no orbital, as between the atoms. Most metals' empty p shells aren't projected on, so their neighbours' counts and shares take in part of that weight.", "The remaining notes are on the crystal's structure and ground state.", "The gap in r²SCAN+rVV10 is typically 20 to 30% too narrow, by our tests."], "values": {"filled_shells": {"N 2p": {"electrons_per_atom": 4.2, "centre_eV": -6.9, "lower_mark_eV": -7.3, "upper_mark_eV": -4.9}, "H 1s": {"electrons_per_atom": 0.4, "centre_eV": -7.07, "lower_mark_eV": -7.8, "upper_mark_eV": -5.7}, "Zr 4d": {"electrons_per_atom": 1.5, "centre_eV": -4.62, "lower_mark_eV": -5.7, "upper_mark_eV": -3.2}, "S 3p": {"electrons_per_atom": 1.2, "centre_eV": -5.5, "lower_mark_eV": -7.0, "upper_mark_eV": -3.7}, "O 2p": {"electrons_per_atom": 4.9, "centre_eV": -2.85, "lower_mark_eV": -7.1, "upper_mark_eV": -0.1}, "F 2p": {"electrons_per_atom": 5.6, "centre_eV": -3.43, "lower_mark_eV": -5.1, "upper_mark_eV": -2.3}}, "shares_within_0.3_eV_of_the_valence_band_top_percent": {"O 2p": 98, "N 2p": 1, "the rest": 1}, "shares_within_0.3_eV_of_the_conduction_band_bottom_percent": {"Zr 4d": 83, "F 2p": 14, "H 1s": 1, "the rest": 3}, "shares_of_the_highest_filled_state_percent": {"O 2p": 98, "N 2p": 1, "the rest": 1}, "shares_of_the_lowest_empty_state_percent": {"Zr 4d": 88, "F 2p": 9, "H 1s": 1, "the rest": 2}}, "structure": {"cell": {"a": 12.12, "b": 10.048, "c": 11.831, "beta": 116.72}, "sites": [["N", "4g", 0, 0.1822, 0], ["N", "4i", 0.3122, 0, 0.7107], ["N", "4i", 0.3287, 0, 0.3455], ["H", "4i", 0.3678, 0, 0.6663], ["H", "4i", 0.3716, 0, 0.4423], ["H", "4i", 0.363, 0, 0.8065], ["H", "4i", 0.3952, 0, 0.3152], ["H", "8j", 0.0392, 0.2394, 0.0793], ["H", "8j", 0.0688, 0.1239, 0.9967], ["H", "8j", 0.0965, 0.3347, 0.8235], ["H", "8j", 0.1712, 0.1949, 0.8474], ["H", "8j", 0.2265, 0.4171, 0.6862], ["H", "8j", 0.2438, 0.4178, 0.3164], ["Zr", "8j", 0.0648, 0.1796, 0.387], ["S", "4i", 0.2964, 0, 0.0006], ["O", "4i", 0.1826, 0, 0.0173], ["O", "4i", 0.4061, 0, 0.1287], ["O", "8j", 0.0919, 0.2418, 0.7958], ["O", "8j", 0.1977, 0.3791, 0.0681], ["F", "4f", 0.25, 0.25, 0.5], ["F", "4i", 0.0305, 0, 0.706], ["F", "4i", 0.1734, 0, 0.4578], ["F", "8j", 0.048, 0.3733, 0.4023], ["F", "8j", 0.1004, 0.1666, 0.5829], ["F", "8j", 0.1398, 0.1868, 0.2667]], "relaxed_in": "r²SCAN+rVV10", "starting_structure": "a measured one from the Crystallography Open Database"}, "ground_state": {"method": "r²SCAN+rVV10", "program": "our DFT code", "energy_above_hull_meV_per_atom": 0, "magnetic_order": "none"}, "run_times": {"this_property": ["Our DFT code, r²SCAN+rVV10 single point with density of states (74 atoms, 4×4×4 k-mesh, 8×8×8 k-mesh for the density of states): 3.1 min on 16 vCPUs (AMD EPYC)."]}}